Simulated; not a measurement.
{"formula": "Nb2Ru3Ge2", "space_group": "R3m", "property": "Seebeck coefficient against doping and temperature", "of": {"carriers": "electrons"}, "method": {"name": "Boltzmann equation at a constant relaxation time, on r²SCAN's bands with spin–orbit coupling", "program": "The DFT code and BoltzTraP2 26.3.1", "known_error": "In our tests on 18 doped crystals with gaps under 1 eV in r²SCAN, it missed 76 measured coefficients by 24 μV/K in the median, and nine in ten by under 100."}, "notes": ["BoltzTraP2 interpolated the bands from 218 k-points that symmetry leaves distinct, and misses further points near the edges by about 1 meV.", "In an intermetallic compound of a transition metal, HSE06 can make the gap far too wide.", "The undoped values hang on the gap, and the coefficient above all on the assumption that electrons and holes have the same relaxation time.", "Each mass is that of one parabolic band with as many electrons and the same conductivity or Seebeck coefficient. Those are of the electrons alone, and count the undoped crystal's own among them.", "The values without an axis are for grains of all orientations side by side.", "While one sign of carrier conducts, the coefficient depends on how the relaxation time changes with energy, and not on its length. The second set of values has scattering in proportion to the density of states, which in doped crystals missed measurements by more, nearly always falling short, and sometimes had the wrong sign.", "The highest power factor is sought among the dopings of 10¹⁷ to 10²¹ per cm³ that give the coefficient the carriers' own sign, and leave the Fermi level within 0.5 eV of the gap.", "Doping only moves the Fermi level in the static crystal's bands, which is crude at 10²¹ per cm³. Phonon drag and polarons are left out, and whether the crystal can be so doped or so heated isn't calculated.", "The remaining notes are on the crystal's structure and ground state.", "In an intermetallic compound, boride, carbide or silicide of a transition metal, the gap in r²SCAN can be too wide as well as too narrow."], "caution": "Some of these results are doubtful; see the notes after them.", "structure": {"cell": {"a": 4.29, "c": 20.887}, "sites": [["Nb", "3a", 0, 0, 0], ["Nb", "3a", 0, 0, 0.4899], ["Ru", "3a", 0, 0, 0.1223], ["Ru", "3a", 0, 0, 0.6185], ["Ru", "3a", 0, 0, 0.8713], ["Ge", "3a", 0, 0, 0.2527], ["Ge", "3a", 0, 0, 0.7411]], "relaxed_in": "r²SCAN", "starting_structure": "a calculated one from the Open Quantum Materials Database"}, "values": {"net_doping_per_cm3": [1e+18, 1e+19, 1e+20, 1e+21], "seebeck_coefficient_microvolt_per_K": {"300 K": [-431, -254, -94, -22], "600 K": [-130, -242, -160, -43], "900 K": [-78, -112, -184, -67]}, "seebeck_coefficient_with_scattering_by_density_of_states_microvolt_per_K": {"300 K": [-385, -204, -57, 4], "600 K": [-227, -239, -109, 5], "900 K": [-173, -178, -139, -4]}, "seebeck_coefficient_by_axis_microvolt_per_K": {"a": {"300 K": [-423, -254, -94, -21], "600 K": [-59, -210, -160, -43], "900 K": [-22, -62, -175, -67]}, "c": {"300 K": [-442, -254, -94, -23], "600 K": [-278, -295, -161, -44], "900 K": [-195, -210, -197, -65]}}, "conductivity_over_relaxation_time_1e18_per_ohm_m_s": {"300 K": [0.091, 0.87, 8.0, 51], "600 K": [0.72, 1.1, 7.4, 48], "900 K": [2.9, 3.1, 7.2, 43]}, "conductivity_over_relaxation_time_by_axis_1e18_per_ohm_m_s": {"a": {"300 K": [0.081, 0.78, 7.1, 45], "600 K": [0.73, 1.0, 6.6, 43], "900 K": [2.9, 3.0, 6.5, 38]}, "c": {"300 K": [0.11, 1.1, 9.6, 63], "600 K": [0.7, 1.3, 9.0, 59], "900 K": [2.8, 3.2, 8.6, 53]}}, "undoped_seebeck_coefficient_microvolt_per_K": {"300 K": -184, "600 K": -106, "900 K": -74}, "undoped_seebeck_coefficient_with_scattering_by_density_of_states_microvolt_per_K": {"300 K": -313, "600 K": -219, "900 K": -172}, "undoped_seebeck_coefficient_by_axis_microvolt_per_K": {"a": {"300 K": -56, "600 K": -32, "900 K": -17}, "c": {"300 K": -483, "600 K": -268, "900 K": -193}}, "undoped_conductivity_over_relaxation_time_1e18_per_ohm_m_s": {"300 K": 0.021, "600 K": 0.7, "900 K": 2.9}, "undoped_conductivity_over_relaxation_time_by_axis_1e18_per_ohm_m_s": {"a": {"300 K": 0.022, "600 K": 0.72, "900 K": 2.9}, "c": {"300 K": 0.018, "600 K": 0.66, "900 K": 2.8}}, "undoped_carriers_of_each_sign_per_cm3": {"300 K": 1.6e+17, "600 K": 6e+18, "900 K": 2.8e+19}, "fermi_level_above_the_conduction_band_bottom_eV": {"300 K": [-0.07, -0.01, 0.1, 0.4], "600 K": [-0.1, -0.06, 0.07, 0.38], "900 K": [-0.08, -0.07, 0.04, 0.35]}, "conductivity_mass_in_electron_masses": {"300 K": [0.32, 0.33, 0.35, 0.55], "600 K": [0.36, 0.36, 0.38, 0.59], "900 K": [0.41, 0.41, 0.43, 0.66]}, "seebeck_mass_in_electron_masses": {"300 K": [0.7, 0.7, 0.72, 0.73], "600 K": [0.72, 0.72, 0.73, 0.73], "900 K": [0.74, 0.74, 0.75, 0.76]}, "highest_power_factor_over_relaxation_time_1e10_W_per_m_K2_s": {"300 K": 7.5, "600 K": 19, "900 K": 30}, "doping_at_that_power_factor_per_cm3": {"300 K": 5e+19, "600 K": 1e+20, "900 K": 3e+20}, "seebeck_coefficient_at_that_power_factor_microvolt_per_K": {"300 K": -136, "600 K": -140, "900 K": -138}, "gap_of_these_bands_eV": 0.25}, "ground_state": {"method": "r²SCAN", "program": "dft", "energy_above_hull_meV_per_atom": 0, "magnetic_order": "none"}, "notes_on_the_results": {"notes": ["The undoped crystal's own electrons and holes change the coefficient by 10 μV/K or more up to 10¹⁸ per cm³ at 300 K, up to 10¹⁹ at 600 K and up to 10²⁰ at 900 K, and the second set's often at heavier doping and lower temperature too. Those values hang on the gap, and on giving electrons and holes the same relaxation time. HSE06 gives these bands a gap of 0.69 eV.", "The bands have a gap of 0.25 eV, against a gap of 0.27 eV without spin–orbit coupling.", "Within 0.3 eV of their bottom, the conduction bands have minima at the zone-boundary point k = (0, 0.5, 1) (3 valleys). Here k is in the reciprocal axes of the conventional cell. Valleys with a barrier of under 15 meV between them count as one."]}, "run_times": {"this_property": ["r²SCAN+SOC single point with band energies, 3 runs (7 atoms, 196 k-points): from 13 s (bands at 48 k-points) to 35 s (bands at 100 k-points) on 16 vCPUs (Intel Xeon), summing to 76 s.", "BoltzTraP2, band interpolation and Boltzmann transport (7 atoms, 16 bands, 218 irreducible k-points): 8 s on 4 vCPUs (AMD EPYC).", "BoltzTraP2, band interpolation and search for valleys (7 atoms, 16 bands, 218 irreducible k-points): 4 s on 4 vCPUs (AMD EPYC).", "Together these used 21 vCPU-minutes."]}}